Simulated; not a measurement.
{"formula": "Mg2BrCl3", "space_group": "R-3m", "property": "band gap", "method": {"name": "HSE06, without phonons or spin–orbit coupling, but for the values that name the coupling", "program": "dft"}, "structure": {"cell": {"a": 7.346, "c": 18.01}, "sites": [["Mg", "3a", 0, 0, 0], ["Mg", "9e", 0.5, 0, 0], ["Br", "6c", 0, 0, 0.2459], ["Cl", "18h", 0.1657, 0.8343, 0.5921]], "relaxed_in": "r²SCAN+rVV10", "starting_structure": "a calculated one from the Alexandria database"}, "values": {"band_gap_eV": 6.52, "gap_type": "direct", "valence_top_at": "Γ", "conduction_bottom_at": "Γ", "least_direct_gap_eV": 6.52, "band_gap_with_spin_orbit_eV": 6.45}, "ground_state": {"method": "r²SCAN+rVV10", "program": "dft", "energy_above_hull_meV_per_atom": 5, "band_gap_eV": 5.96, "magnetic_order": "none"}, "notes_on_the_results": {"notes": ["The gap with spin–orbit coupling is HSE06's, less the 0.07 eV that the coupling takes from the gap in r²SCAN on this structure."], "on_the_method": {"known_error": "In our tests on 19 halides to which it gave over 6 eV, HSE06 was 2 eV narrower than the measured gap on average."}}, "run_times": {"this_property": ["HSE06 single point with band energies (12 atoms, 25 k-points, bands at 3 k-points): 12 s on 16 vCPUs (AMD EPYC).", "r²SCAN single point, 2 runs (12 atoms): 6 s (3×3×3 k-mesh) and 7 s (5×5×5 k-mesh) on 4 vCPUs.", "r²SCAN single point with band energies, 2 runs (12 atoms, 3×3×3 k-mesh): 6 s (bands at 3 k-points) and 8 s (bands at 32 k-points) on 4 vCPUs (AMD EPYC).", "r²SCAN+SOC single point with band energies (12 atoms, 3×3×3 k-mesh, with a search for the band edges over many further k-points): 8 s on 16 vCPUs (AMD EPYC).", "Together these used 7.1 vCPU-minutes.", "Of these, the runs added for a study of the band edges with spin–orbit coupling (methods run: r²SCAN, r²SCAN+SOC) used 3.9 vCPU-minutes.", "A calculation may also rest on runs that weren't added for it."]}}